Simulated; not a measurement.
{"formula": "Mg3TeO6", "space_group": "R-3", "property": "orbital make-up of the electronic states", "method": {"name": "r²SCAN, with Löwdin's projections of the states", "program": "our DFT code", "known_error": "In our tests on 61 crystals, our DFT code and VASP agreed within 0.05 eV on a centre and 1 point on a share nine times in ten, but another choice of orbitals often changes a share by 10 to 60% of itself, and typically moves a centre by 0.1 eV, or by 0.3 for an early metal's d and 0.7 for a metal's p."}, "notes": ["Our DFT code projects the states on free atoms' orbitals, made orthogonal by Löwdin's method, and our own script averages over energy, so counts and shares are approximate.", "A shell's centre is the mean energy of the middle 80% of its filled states, over all its element's atoms, and its marks are the means around their 10% and 90% points. Its count includes its share of the bonds, so a formally empty shell has one too.", "What a shell has below the lowest energy that is counted, as in the 2s bands of N, O and F, is left out, so its count can be short.", "Energies are from the valence-band top, and states are counted down to −12 eV, or −17 for Te 5s. A shell may have gaps between its marks, so its centre is a mean and needn't be a level. Weight in a distant band can pull a mark far out, and the centre too.", "The shares of the highest filled and the lowest empty state are means over any states that are degenerate with them. Those within 0.3 eV can differ, since a flatter band nearby can outweigh that state.", "These states are calculated without spin–orbit coupling, which would split Te 5p.", "The remaining notes are on the crystal's structure and ground state.", "The gap in r²SCAN is typically 20 to 30% too narrow, by our tests."], "caution": "Some of these results are doubtful; see the notes after them.", "structure": {"cell": {"a": 8.6, "c": 10.322}, "sites": [["Mg", "18f", 0.0404, 0.2653, 0.2111], ["Te", "3a", 0, 0, 0], ["Te", "3b", 0, 0, 0.5], ["O", "18f", 0.025, 0.1857, 0.8844], ["O", "18f", 0.0291, 0.2017, 0.4006]], "relaxed_in": "r²SCAN", "starting_structure": "a calculated one from the Materials Project"}, "values": {"filled_shells": {"Te 5s": {"electrons_per_atom": 0.6, "centre_eV": -8.86, "lower_mark_eV": -9.2, "upper_mark_eV": -8.4}, "Te 5p": {"electrons_per_atom": 1.2, "centre_eV": -5.0, "lower_mark_eV": -5.5, "upper_mark_eV": -3.6}, "O 2p": {"electrons_per_atom": 5.3, "centre_eV": -2.03, "lower_mark_eV": -5.0, "upper_mark_eV": -0.4}}, "shares_within_0.3_eV_of_the_valence_band_top_percent": {"O 2p": 98, "the rest": 2}, "shares_within_0.3_eV_of_the_conduction_band_bottom_percent": {"O 2p": 28, "Te 5s": 23, "the rest": 49}, "shares_of_the_highest_filled_state_percent": {"O 2p": 99, "the rest": 1}, "shares_of_the_lowest_empty_state_percent": {"O 2p": 24, "Te 5s": 21, "the rest": 55}}, "ground_state": {"method": "r²SCAN", "program": "our DFT code", "energy_above_hull_meV_per_atom": 0, "magnetic_order": "none"}, "notes_on_the_results": {"notes": ["The rest of the states lies in shells that aren't named, such as most elements' outer s, or in no orbital, as between the atoms. At the conduction-band bottom it is so large that the named shells are a poor description. Most metals' empty p shells aren't projected on, so their neighbours' counts and shares take in part of that weight.", "The remaining notes are on the crystal's structure and ground state.", "Learned potentials relaxed some other structures of this formula and put them higher, and DFT didn't calculate them, so one may still be lower."]}, "run_times": {"this_property": ["Our DFT code, r²SCAN single point with density of states (20 atoms, 4×4×4 k-mesh, 9×9×9 k-mesh for the density of states): 11 s on 16 vCPUs (AMD EPYC)."]}}